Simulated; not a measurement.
{"formula": "Ti2VGa", "space_group": "P4/mmm", "property": "plasma frequency and Fermi velocity", "method": {"name": "r²SCAN", "program": "The DFT code and BoltzTraP2 26.3.1", "known_error": "In our tests on 28 metals, its plasma frequencies missed the measured ones by 13% in the median and were mostly too high, most of all in the magnets Fe and FeSn, at 1.7 and 2.6 times the measured."}, "notes": ["BoltzTraP2 interpolated the bands from 387 irreducible k-points. The sums over the Fermi surface are at 300 K, without spin–orbit coupling. The plasma frequency is Drude's, unscreened. All electrons are taken to have one mean free path λ, which isn't calculated. Correlations that make electrons heavier are left out.", "These are the figures of the magnetic order that is given, and can change much with that order.", "The remaining notes are on the crystal's structure and ground state.", "r²SCAN can give a metal moments that are too large, or that the real one lacks, and can choose the wrong order."], "values": {"plasma_frequency_eV": 2.79, "rms_fermi_velocity_1e5_m_per_s": 2.03, "resistivity_times_mean_free_path_1e-16_ohm_m2": 14.3, "lowest_plasma_frequency_eV": 2.56, "highest_plasma_frequency_eV": 2.89, "resistivity_times_mean_free_path_along_best_axis_1e-16_ohm_m2": 13.9, "resistivity_times_mean_free_path_along_worst_axis_1e-16_ohm_m2": 15.3}, "structure": {"cell": {"a": 3.215, "c": 6.043}, "sites": [["Ti", "2g", 0, 0, 0.247], ["V", "1c", 0.5, 0.5, 0], ["Ga", "1d", 0.5, 0.5, 0.5]], "relaxed_in": "r²SCAN", "starting_structure": "a calculated one from the Alexandria database"}, "ground_state": {"method": "r²SCAN", "program": "dft", "energy_above_hull_meV_per_atom": 25, "magnetic_order": "antiferromagnetic"}, "notes_on_the_results": {"notes": ["The plasma frequency is 2.89 eV in the ab plane and 2.56 along c, with a root mean square of 2.79. On their own k-mesh, these sums have 1.12 states per eV and atom at the Fermi level.", "The resistivity times λ is 13.9 × 10⁻¹⁶ Ω m² in the ab plane and 15.3 along c, with a harmonic mean of 14.3."]}, "run_times": {"this_property": ["r²SCAN single point with band energies, 5 runs (8 atoms, 1,728 k-points, spin-polarised): from 20 s (bands at 65 k-points) to 29 s (bands at 320 k-points) on 16 vCPUs, summing to 2.1 min.", "BoltzTraP2, band interpolation and Boltzmann transport, 3 runs (8 atoms, 12 bands): from 3 s (65 irreducible k-points) to 6 s (387 irreducible k-points) on 4 vCPUs (AMD EPYC), summing to 13 s.", "Together these used 35 vCPU-minutes."]}}